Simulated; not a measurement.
{"formula": "AmS2I2", "space_group": "P-1", "property": "electric field gradients and quadrupole couplings", "method": {"name": "r²SCAN+rVV10", "program": "dft", "known_error": "In our tests on 74 crystals, none a known magnet or with a U, 83 quadrupole couplings lay typically 10% from the measured ones, but small ones can be far off, and in four salts with nearly degenerate d orbitals Fe's Mössbauer splittings were mostly 1.6 to 3 times too large."}, "notes": ["The gradients are for atoms at rest. Vzz is the tensor's principal value of largest size. A coupling is the size of eQVzz/h, for the isotope's tabulated quadrupole moment Q (Stone, IAEA, INDC(NDS)-0833, 2021). A site's number counts its element's sites in the structure's order.", "Spin–orbit coupling is left out, which can move the gradients at and beside Am and I. In our tests it moved some heavy elements' by next to nothing, and Bi's in Bi₂Se₃ by over half.", "The gradients are those of the magnetic state, whose order, uneven filling of the orbitals or slight distortion can give a site a gradient or an asymmetry that the structure's symmetry forbids. Where it makes a site's atoms differ, the largest is given. An NQR line leaves out the hyperfine field of that order, which would split it.", "The remaining notes are on the crystal's structure and ground state.", "Nearly all the compounds of Am from which the hull is built are copies of like elements' compounds, so a missing competing phase is likelier than usual.", "A partly filled 5f shell has several states in r²SCAN, and a calculation can end in one that is up to 0.1 eV per atom above the lowest, with another gap and another ranking of the magnetic orders. In our tests against measurement, r²SCAN bound trivalent americium too weakly, by about 0.8 eV for each Am atom, and tetravalent by 0.4. So it can make americium divalent where it really isn't.", "The ground state's moments on americium are the spins alone, without the orbital moments that spin–orbit coupling brings. In trivalent americium, the usual kind, the orbital moment cancels the spin, so americium may really have no moment.", "r²SCAN puts the filled 5f levels of americium too high and the empty ones too low, so the real gap may be much wider than r²SCAN's, as it was by 1.5 to 2 eV in our tests of three dioxides.", "r²SCAN+rVV10 can choose the wrong magnetic order, or give one to a crystal that really has none."], "caution": "Some of these results are doubtful; see the notes after them.", "structure": {"cell": {"a": 7.436, "b": 7.509, "c": 8.055, "alpha": 65.72, "beta": 61.51, "gamma": 60.56}, "sites": [["Am", "2i", 0.1482, 0.146, 0.004], ["S", "2i", 0.1555, 0.043, 0.6985], ["S", "2i", 0.3001, 0.7848, 0.8727], ["I", "2i", 0.0525, 0.4265, 0.2586], ["I", "2i", 0.4059, 0.7852, 0.2707]], "relaxed_in": "r²SCAN+rVV10", "starting_structure": "a guess, made by putting other elements into another crystal's structure, with its cell estimated from like compounds, by learned potentials and a fit to DFT's volumes"}, "values": {"sites": {"Am": {"Vzz_1e21_V_per_m2": null}, "S1": {"Vzz_1e21_V_per_m2": 17.4, "asymmetry": 0.03, "isotope": "33S", "quadrupole_coupling_size_MHz": 29.3, "highest_NQR_line_MHz": 14.6}, "S2": {"Vzz_1e21_V_per_m2": 16.9, "asymmetry": 0.01, "isotope": "33S", "quadrupole_coupling_size_MHz": 28.3, "highest_NQR_line_MHz": 14.1}, "I1": {"Vzz_1e21_V_per_m2": 14.2, "asymmetry": 0.79, "Vzz_axis": "at 22° to its shortest bond (to Am)", "isotope": "127I", "quadrupole_coupling_size_MHz": 237, "highest_NQR_line_MHz": 64.9}, "I2": {"Vzz_1e21_V_per_m2": 12.2, "asymmetry": 0.9, "Vzz_axis": "at 26° to its shortest bond (to Am)", "isotope": "127I", "quadrupole_coupling_size_MHz": 203, "highest_NQR_line_MHz": 54.6}}}, "ground_state": {"method": "r²SCAN+rVV10", "program": "dft", "energy_above_hull_meV_per_atom": 56, "magnetic_order": "antiferromagnetic", "kind_of_order_is_decided_in_this_method": false}, "notes_on_the_results": {"notes": ["In 10²¹ V/m², Vzz comes out as +7.65 (asymmetry 0.35) at Am. That isn't given as a value, since the f shell may be partly filled, and this calculation can't be relied on for which of its orbitals are filled.", "By Löwdin's projections, I1's p orbital along the axis of Vzz holds 1.64 electrons, and the two across it 1.76 each on average; I2's p orbital along the axis of Vzz holds 1.65 electrons, and the two across it 1.76 each on average. These counts move charge from anions to cations, so they compare only between sites with like neighbours, and to about 0.03 electron. In our tests an imbalance of under 0.2 electron followed the gradient poorly.", "Where the asymmetry is near 1, Vzz's sign and axis say little.", "The remaining notes are on the crystal's structure and ground state.", "The magnetic order is undecided, since the lowest states are too close to rank with confidence."]}, "run_times": {"this_property": ["r²SCAN+rVV10 single point with electric field gradients, 2 runs (20 atoms, spin-polarised): 3.1 min (168 k-points) and 8.3 min (360 k-points) on 16 vCPUs (Intel Xeon).", "r²SCAN+rVV10 single point (20 atoms, 147 k-points, spin-polarised): 3.8 min on 16 vCPUs (Intel Xeon).", "Together these used 4.0 vCPU-hours."]}}